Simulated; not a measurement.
{"formula": "SrCu2GeS4", "space_group": "P3_221", "property": "Pockels effect", "method": {"name": "r²SCAN perturbation theory for χ⁽²⁾, the Raman tensors, the Born charges and the vibrations at Γ, in a clamped cell at 0 K and at low optical frequency", "program": "Our DFT code, with our own scripts for combining those by Veithen, Gonze and Ghosez's formula", "known_error": "In our tests on ten bulk crystals with gaps over 1.5 eV in r²SCAN, a main entry was typically 16% from the measured one and 0.6 to 1.3 times it, but three or four times off against films of AlN and GaN, and other entries were rougher."}, "notes": ["r is in Voigt's notation, with x along a and z along c. Symmetry gives the entries that aren't listed, and all change sign in the inverted crystal.", "Each largest value is over all polarisations of the light and directions of the field. The field's sense, which isn't given, is the one that makes r positive, and its parts' signs follow that.", "A field E changes the refractive index n by −n³rE/2.", "Copper's filled 3d levels lie too high in r²SCAN, which often makes the gap far too narrow, so the electrons' response may be several times too large.", "A direction in square brackets is a lattice vector's.", "The remaining notes are on the crystal's structure and ground state.", "r²SCAN puts Cu's and Ag's filled d levels too high, so such a compound's gap is typically 0.6 to 1.1 eV too narrow, and can close."], "structure": {"cell": {"a": 6.138, "c": 15.208}, "sites": [["Sr", "3a", 0.4454, 0, "2/3"], ["Cu", "6c", 0.0752, 0.4237, 0.5782], ["Ge", "3b", 0.2854, 0, "1/6"], ["S", "6c", 0.0371, 0.5277, 0.948], ["S", "6c", 0.1022, 0.7674, 0.5022]], "relaxed_in": "r²SCAN", "starting_structure": "a measured one from the Crystallography Open Database"}, "values": {"largest_r_pm_per_V": 0.43, "largest_n3r_pm_per_V": 7.92, "largest_n3r_over_the_permittivity_along_the_field_pm_per_V": 0.72, "of_the_largest_r": {"light_polarised": "at θ = 67° from z and φ = −30° from x", "field": "along [110]", "electrons_part_pm_per_V": -0.21, "ions_part_pm_per_V": 0.64, "clamped_permittivity_along_the_field": 11.0, "vibrations_that_give_most": [{"frequency_cm-1": 284, "part_pm_per_V": 0.61, "kinetic_energy": "86% on S"}, {"frequency_cm-1": 136, "part_pm_per_V": -0.32, "kinetic_energy": "31% on Cu, 26% on S, 24% on Ge and 19% on Sr"}]}, "r_pm_per_V": {"r11": -0.35, "r41": 0.18}, "electrons_parts_pm_per_V": {"r11": 0.25, "r41": 0.0}, "ions_parts_pm_per_V": {"r11": -0.6, "r41": 0.18}, "refractive_indices_for_light_polarised": {"across c": 2.641, "along c": 2.633}}, "ground_state": {"method": "r²SCAN", "program": "our DFT code", "energy_above_hull_meV_per_atom": 0, "magnetic_order": "none"}, "notes_on_the_results": {"notes": ["The electrons' response keeps r²SCAN's own gap, which is about 1.5 eV on its k-mesh, though a mesh can miss the band edges. The cell is clamped, as above its acoustic resonances, so the part that a piezoelectric strain adds is left out.", "The product n³r is largest for about the same light and field as r.", "The ratio of n³r to the clamped permittivity along the field is largest for about the same light and field as r.", "The remaining notes are on the crystal's structure and ground state.", "The crystal's relaxation began in space group P3_2 with 24 atoms in the primitive cell, and ended within 0.03 Å of the higher symmetry of space group P3_221.", "An estimate puts this formula's other structure higher. It rests on a stored DFT result in ABINIT's r²SCAN, shifted by a fit to the scale of our DFT code's r²SCAN. Only the shift depends on a structure that a learned potential relaxed."]}, "run_times": {"this_property": ["Our DFT code, r²SCAN DFPT Raman tensors and χ⁽²⁾ with their ground state (24 atoms, 32 k-points, 108-point k-mesh for the density and further k-points of its own for the field's response): 71 min on 16 vCPUs (Intel Xeon).", "Our DFT code, r²SCAN DFPT Γ-point phonons, permittivity and Born charges with their ground state (24 atoms, 36 k-points, further k-points of its own for the field's response): 4.0 min on 16 vCPUs (Intel Xeon).", "Together these used 20 vCPU-hours."]}}